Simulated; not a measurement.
{"formula": "BaMn3(PO4)3", "space_group": "Imma", "property": "electronic permittivity and Born charges", "method": {"name": "HSE06 perturbation theory, with the ions held, on the structure from r²SCAN+U (U = 1.7 eV on Mn), in its magnetic order", "program": "dft", "known_error": "In our tests of HSE06 on 15 magnetic insulators, beside four in which it gave no value or didn't finish, the electronic permittivity was typically 6% from the measured one, and no crystal's mean error was much over 10%, except in two compounds of Eu, whose values were 20 and 51% too high."}, "notes": ["The indices and the reflectance, at normal incidence, hold well below the gap and above the vibrations, and the polarisability is by Clausius and Mossotti's relation. A single permittivity is a mean over directions, and the single index and the reflectance follow from the mean electronic permittivity. The principal indices are listed lowest first, and the birefringence is their spread.", "Tensors have x along a and y in the plane of a and b, and a Born tensor is that of the atom at its site's listed position, with a row for each direction of the field. An element's sites are numbered in the structure's order.", "The structure's stability wasn't tested in HSE06.", "The remaining notes are on the crystal's structure and ground state.", "In our tests on oxides of divalent Mn or Ni, the gap in r²SCAN with a U was mostly too narrow, by up to 1.8 eV.", "r²SCAN+U can choose the wrong magnetic order, or give one to a crystal that really has none."], "caution": "Some of these results are doubtful; see the notes after them.", "values": {"electronic_permittivity": 3.27, "refractive_index": 1.81, "principal_refractive_indices": [1.714, 1.802, 1.902], "birefringence": 0.188, "reflectance_below_the_gap": 0.083, "electronic_polarisability_Å3_per_formula_unit": 25.2, "electronic_permittivity_tensor": [[3.62, 0, 0], [0, 2.94, 0], [0, 0, 3.25]], "born_charges_e": [{"site": "Ba", "mean": 2.69, "tensor": [[2.76, 0, 0], [0, 2.4, 0], [0, 0, 2.92]]}, {"site": "Mn1", "mean": 3.61, "tensor": [[4.79, 0, 0], [0, 2.89, 0.32], [0, 0.2, 3.15]]}, {"site": "Mn2", "mean": 2.49, "tensor": [[2.16, 0, 0.16], [0, 2.63, 0], [0.15, 0, 2.68]]}, {"site": "P1", "mean": 3.54, "tensor": [[3.59, 0, 0], [0, 3.46, 0], [0, 0, 3.56]]}, {"site": "P2", "mean": 3.84, "tensor": [[4.27, 0, 0.08], [0, 3.48, 0], [0.93, 0, 3.77]]}, {"site": "O1", "mean": -1.82, "tensor": [[-1.17, 0, 0], [0, -2.57, 0.41], [0, 0.41, -1.72]]}, {"site": "O2", "mean": -1.93, "tensor": [[-2.35, 0, 0.54], [0, -1.65, 0], [0.49, 0, -1.77]]}, {"site": "O3", "mean": -1.99, "tensor": [[-2.79, 0.88, 1.07], [0.37, -1.6, -0.12], [1.22, -0.51, -1.59]]}, {"site": "O4", "mean": -1.76, "tensor": [[-1.45, 0.33, 0.09], [0.39, -1.53, -0.45], [0.03, -0.47, -2.3]]}]}, "structure": {"cell": {"a": 10.407, "b": 14.005, "c": 6.729}, "sites": [["Ba", "4e", 0, 0.25, 0.3871], ["Mn", "4a", 0, 0, 0], ["Mn", "8g", 0.25, 0.6322, 0.25], ["P", "4e", 0, 0.25, 0.8995], ["P", "8g", 0.25, 0.0707, 0.25], ["O", "8h", 0, 0.1598, 0.0263], ["O", "8i", 0.1183, 0.25, 0.7581], ["O", "16j", 0.1381, 0.0018, 0.7999], ["O", "16j", 0.2113, 0.1304, 0.4287]], "relaxed_in": "r²SCAN+U (U = 1.7 eV on Mn)", "starting_structure": "a measured one from the Crystallography Open Database"}, "ground_state": {"method": "r²SCAN+U", "program": "dft", "energy_above_hull_meV_per_atom": 0, "magnetic_order": "ferromagnetic", "kind_of_order_is_decided_in_this_method": false}, "notes_on_the_results": {"notes": ["Where the gap without exact exchange is narrow or closed, as it is here, HSE06's electronic permittivity can be far off.", "The remaining notes are on the crystal's structure and ground state.", "The magnetic order is undecided, since the lowest states are too close to rank with confidence.", "The gap depends on the order: in r²SCAN+U and on the same k-points, another state, with opposed spins and no net moment, has a gap that is 0.09 eV wider."]}, "run_times": {"this_property": ["HSE06 single point (38 atoms, 24 k-points, spin-polarised): 15 min on 16 vCPUs (AMD EPYC).", "HSE06 DFPT permittivity and Born charges with their ground state (38 atoms, 24 k-points, spin-polarised): 2.3 h on 32 vCPUs (AMD EPYC).", "Together these used 77 vCPU-hours."]}}